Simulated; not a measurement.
{"formula": "AlNbO4", "space_group": "P2/c", "property": "electronic permittivity and Born charges", "method": {"name": "HSE06 perturbation theory, with the ions held, on the structure from r²SCAN", "program": "dft", "known_error": "In our tests of HSE06 on 19 crystals without moments, the electronic permittivity was typically 2% from the measured one, and at worst 35% too low."}, "notes": ["The indices and the reflectance, at normal incidence, hold well below the gap and above the vibrations, and the polarisability is by Clausius and Mossotti's relation. A single permittivity is a mean over directions, and the single index and the reflectance follow from the mean electronic permittivity. The principal indices are listed lowest first, and the birefringence is their spread.", "Tensors have x along a and y in the plane of a and b, and a Born tensor is that of the atom at its site's listed position, with a row for each direction of the field. An element's sites are numbered in the structure's order.", "The structure's stability wasn't tested in HSE06.", "The remaining notes are on the crystal's structure and ground state.", "In a wide-gap oxide of Ti, V, Nb, Ta, Mo or W, the gap in r²SCAN is typically 0 to 15% below the measured edge of absorption, by our tests."], "structure": {"cell": {"a": 4.542, "b": 5.45, "c": 4.867, "beta": 91.88}, "sites": [["Al", "2e", 0, 0.1572, 0.25], ["Nb", "2f", 0.5, 0.6894, 0.25], ["O", "4g", 0.2227, 0.11, 0.9299], ["O", "4g", 0.2665, 0.3817, 0.4137]], "relaxed_in": "r²SCAN", "starting_structure": "a calculated one from the Alexandria database"}, "values": {"electronic_permittivity": 4.39, "refractive_index": 2.09, "principal_refractive_indices": [2.029, 2.056, 2.195], "birefringence": 0.166, "reflectance_below_the_gap": 0.125, "electronic_polarisability_Å3_per_formula_unit": 7.62, "electronic_permittivity_tensor": [[4.14, 0, -0.13], [0, 4.23, 0], [-0.13, 0, 4.79]], "born_charges_e": [{"site": "Al", "mean": 3.73, "tensor": [[4.37, 0, 0.08], [0, 3.46, 0], [-0.02, 0, 3.37]]}, {"site": "Nb", "mean": 6.05, "tensor": [[4.95, 0, -0.36], [0, 5.85, 0], [-0.31, 0, 7.34]]}, {"site": "O1", "mean": -2.45, "tensor": [[-2.67, -1.0, 0.74], [-1.12, -2.49, 0.58], [0.88, 0.48, -2.19]]}, {"site": "O2", "mean": -2.44, "tensor": [[-1.99, -0.48, -0.6], [-0.42, -2.17, 0.56], [-0.71, 0.65, -3.17]]}]}, "ground_state": {"method": "r²SCAN", "program": "dft", "energy_above_hull_meV_per_atom": 15, "magnetic_order": "none"}, "notes_on_the_results": {"notes": ["The remaining notes are on the crystal's structure and ground state.", "The crystal lies 15 meV per atom above another structure of this formula, one from the Materials Project in space group C2/m."]}, "run_times": {"this_property": ["HSE06 single point (12 atoms, 24 k-points): 5 s on 16 vCPUs (AMD EPYC).", "HSE06 DFPT permittivity and Born charges with their ground state (12 atoms, 24 k-points, further k-points of its own for the field's response): 21 s on 16 vCPUs (AMD EPYC).", "Together these used 6.9 vCPU-minutes."]}}